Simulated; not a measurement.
{"formula": "Si2ON2", "space_group": "Cmc2_1", "property": "band gap", "method": {"name": "HSE06, without phonons or spin–orbit coupling, but for the values that name the coupling", "program": "dft"}, "structure": {"cell": {"a": 8.885, "b": 5.502, "c": 4.856}, "sites": [["Si", "8b", 0.1768, 0.1506, 0], ["O", "4a", 0, 0.2108, 0.0513], ["N", "8b", 0.2183, 0.1241, 0.6552]], "relaxed_in": "r²SCAN", "starting_structure": "a measured one from the Crystallography Open Database"}, "values": {"band_gap_eV": 6.61, "gap_type": "direct", "valence_top_at": "Γ", "conduction_bottom_at": "Γ", "least_direct_gap_eV": 6.61, "band_gap_with_spin_orbit_eV": 6.61}, "ground_state": {"method": "r²SCAN", "program": "dft", "energy_above_hull_meV_per_atom": 0, "band_gap_eV": 5.61, "magnetic_order": "none"}, "notes_on_the_results": {"notes": ["Spin–orbit coupling doesn't change the gap in r²SCAN on this structure, and so is taken not to change HSE06's."], "on_the_method": {"known_error": "In our tests on 19 crystals other than halides to which it gave over 6 eV, HSE06 missed the measured gap, mostly an edge of absorption, by 0.65 eV on average, and was usually too narrow."}}, "run_times": {"this_property": ["HSE06 single point (10 atoms, 60 k-points): 19 s on 16 vCPUs (AMD EPYC).", "r²SCAN+SOC single point with band energies (10 atoms, 72 k-points, with a search for the band edges): 50 s on 16 vCPUs (AMD EPYC).", "Together these used 18 vCPU-minutes.", "Of these, the runs added for a study of the band edges with spin–orbit coupling used 13 vCPU-minutes."]}}